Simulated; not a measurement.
{"formula": "Rb5Co2O4", "space_group": "P-1", "property": "band gap", "method": {"name": "HSE06, without phonons or spin–orbit coupling", "program": "dft", "known_error": "In our tests on 44 magnetic insulators of 3d metals, HSE06 missed the measured gap, mostly an edge of absorption, by 0.7 eV on average, and was usually too wide."}, "notes": ["Excitations within a partly filled d shell can absorb light far below this gap.", "Coordinates of k are in the reciprocal axes of the conventional cell.", "The remaining notes are on the crystal's structure and ground state.", "r²SCAN can choose the wrong magnetic order, or give one to a crystal that really has none.", "r²SCAN puts the magnetic metals Cr, Fe and Co too low in energy beside many of their compounds, so this crystal's energy above the hull may be too high."], "values": {"band_gap_eV": 2.64, "gap_type": "direct", "valence_top_at": "Γ", "conduction_bottom_at": "Γ", "least_direct_gap_eV": 2.64}, "structure": {"cell": {"a": 6.932, "b": 9.193, "c": 9.569, "alpha": 62.03, "beta": 90, "gamma": 71.86}, "sites": [["Rb", "2i", 0.0989, 0.1692, 0.2215], ["Rb", "2i", 0.0985, 0.5607, 0.2223], ["Rb", "2i", 0.2664, 0.9513, 0.9762], ["Rb", "2i", 0.384, 0.3559, 0.6362], ["Rb", "2i", 0.3765, 0.8342, 0.6146], ["Co", "2i", 0.0171, 0.2078, 0.5791], ["Co", "2i", 0.39, 0.4248, 0.971], ["O", "2i", 0.1838, 0.8027, 0.3082], ["O", "2i", 0.2312, 0.2076, 0.4808], ["O", "2i", 0.3167, 0.2663, 0.9558], ["O", "2i", 0.3143, 0.6441, 0.9489]], "relaxed_in": "r²SCAN", "starting_structure": "a calculated one from the Materials Project"}, "ground_state": {"method": "r²SCAN", "program": "dft", "energy_above_hull_meV_per_atom": 4, "band_gap_eV": 0.8, "magnetic_order": "antiferromagnetic"}, "notes_on_the_results": {"notes": ["The valence bands are as high at the zone-boundary point k = (0, 0, 0.5), to within 0.01 eV."]}, "run_times": {"this_property": ["HSE06 single point with band energies (22 atoms, 18 k-points, bands at 8 k-points, spin-polarised): 3.0 min on 32 vCPUs (AMD EPYC)."]}}